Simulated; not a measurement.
{"formula": "Cs3Tm2YS6", "space_group": "C2/m", "property": "refractive index and optical absorption", "method": {"name": "r²SCAN+rVV10 by independent particles, moved to HSE06's gap, without excitons, local fields, phonons or spin–orbit coupling", "program": "our DFT code", "known_error": "We have no test with 4f electrons held in the core, and in our tests on 54 other crystals with direct gaps over 1.2 eV, it missed the refractive index measured below the gap by 3% on average."}, "notes": ["The 4f electrons of Tm are held in the core, so every transition from or to them is missing, and the real crystal can absorb light below these onsets.", "The onsets share the error of HSE06's gap. In our tests on six semiconductors with 4f electrons in the core, HSE06's gap was narrower than the measured one, mostly an edge of absorption, by 0.35 eV on average and by up to 0.6.", "Coordinates of k are in the reciprocal axes of the conventional cell.", "The remaining notes are on the crystal's structure and ground state.", "Tm is calculated as trivalent, with its 4f electrons held in the core, so their moment and levels are left out. Its PAW file is pslibrary's, regenerated with an added f projector that was set by agreement with VASP.", "Tm's empty 4f level may really lie below the conduction band, and narrow the gap.", "The gap in r²SCAN+rVV10 is usually too narrow, unless a real 4f level lies inside it."], "values": {"refractive_index_at_long_wavelengths": 2.17, "electronic_permittivity": 4.72, "refractive_index_at_589_nm": 2.27, "refractive_index_at_589_nm_by_polarisation": {"perpendicular to the ab plane": 2.23, "along b": 2.29, "along a": 2.29}, "birefringence_at_long_wavelengths": 0.046, "birefringence_at_589_nm": 0.058, "abbe_number": 16, "onset_of_direct_absorption_at_1_per_μm_eV": 3.67, "onset_above_band_gap_eV": 0.64, "onset_of_direct_absorption_at_10_per_μm_eV": 3.83, "direct_absorption_at_589_nm_per_μm": 0, "efficiency_of_an_ideal_solar_cell_0.5_μm_thick_by_direct_absorption_percent": 0.5}, "structure": {"cell": {"a": 6.959, "b": 12.053, "c": 8.337, "beta": 106.16}, "sites": [["Cs", "2a", 0, 0, 0], ["Cs", "4g", 0, 0.334, 0], ["Tm", "4h", 0, 0.1667, 0.5], ["Y", "2d", 0, 0.5, 0.5], ["S", "4i", 0.2231, 0, 0.6812], ["S", "8j", 0.2292, 0.3313, 0.6815]], "relaxed_in": "r²SCAN+rVV10", "starting_structure": "a calculated one from the Alexandria database"}, "ground_state": {"method": "r²SCAN+rVV10", "program": "our DFT code", "energy_above_hull_meV_per_atom": 3, "magnetic_order_without_4f_moments": "none"}, "notes_on_the_results": {"notes": ["Every transition is moved up by 0.62 eV, which makes the least direct gap 3.39 eV, as in HSE06. The band gap in HSE06 is 3.02 eV, and without phonons nothing is absorbed between the two.", "The transition across r²SCAN+rVV10's least direct gap, at a point near k = (0.5, 0.39, −0.5), is forbidden or nearly so: its Kane energy 2|p|²/m is under 0.01 eV. The first transition at that point whose mean Kane energy is 1 eV or more lies 0.31 eV higher.", "The polarisations' onsets lie close together: their spread, from where one reaches 1 per μm to where all do, is 0.04 eV.", "Up to 10 eV, the mean ε₂, smoothed by 0.1 eV, has peaks of 4.9 at 4.7 eV and 7.9 at 7.9 eV.", "Sunlight (AM1.5G) offers 1.7 mA/cm² above the band gap of 3.02 eV, of which a film 500 nm thick on a mirror, with no reflection at its front, absorbs 0.2 by direct transitions. With only the radiative loss of a perfect absorber with that gap, a film's efficiency would be 0.5%. With so indirect a gap a real film also absorbs with a phonon's help, as silicon does, and could be far more efficient."]}, "run_times": {"this_property": ["Our DFT code, HSE06 single point with band energies (12 atoms, 30 k-points, bands at 5 k-points): 3.2 min on 16 vCPUs (Intel Xeon).", "Our DFT code, r²SCAN+rVV10 single point with independent-particle optics (12 atoms, 48 k-points, 123 bands, k·p interpolation between the k-points): 94 s on 4 vCPUs (Intel Xeon).", "Our DFT code, r²SCAN+rVV10 single point with independent-particle optics (12 atoms, 48 k-points, 1 k-point for the optics, 41 empty bands): 36 s on 4 vCPUs (Intel Xeon).", "Together these used 60 vCPU-minutes."]}}